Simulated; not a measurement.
{"material": "amorphous In₁₃Ge₁₀Se₆₁Te₁₆", "nominal_atomic_percent": {"Ge": 10.0, "In": 13.0, "Se": 61.0, "Te": 16.0}, "how_its_cells_were_made": "A learned potential (a NEP) cooled 6 melts of about 100 atoms (starting temperature 1200 K) at 0.7 K/ps, under 0.3 GPa, and another, PET-MAD, annealed them. VASP, in r²SCAN+rVV10 without spin, then relaxed each glass's atoms and volume at 0 K. The melts were cooled under a load, which was chosen to bring six trial glasses near their measured densities. So fast a quench leaves more disorder than a real glass has, and the composition may really crystallise or unmix.", "cell": "Number 4 of 6. One cell's values scatter about the glass's.", "atoms_in_the_cell": {"Ge": 10, "In": 14, "Se": 62, "Te": 16}, "structure": {"method": "A learned potential's quench, last relaxed in r²SCAN+rVV10 by our DFT code.", "cubic_cell_side_angstrom": 14.672, "positions_angstrom": {"Ge": [[3.39, 0.35, 2.58], [12.91, 9.57, 10.24], [12.8, 6.62, 9.55], [12.62, 7.48, 3.26], [5.02, 9.21, 14.61], [3.44, 3.23, 1.72], [2.71, 0.84, 7.6], [13.56, 11.36, 4.51], [14.52, 11.97, 8.17], [2.15, 7.56, 4.57]], "In": [[10.42, 10.13, 5.5], [3.58, 5.58, 13.68], [8.46, 6.15, 5.4], [5.34, 8.08, 6.09], [10.68, 14.57, 3.71], [2.84, 6.04, 7.77], [3.77, 2.97, 10.72], [11.88, 3.64, 4.35], [0.34, 5.09, 12.0], [0.33, 5.98, 0.83], [2.4, 9.46, 7.7], [4.07, 11.76, 2.65], [7.05, 13.77, 2.98], [7.41, 9.82, 2.84]], "Se": [[3.8, 12.12, 12.98], [9.67, 4.78, 3.59], [1.4, 7.14, 13.24], [3.37, 9.51, 1.62], [10.69, 10.06, 14.47], [3.88, 5.82, 5.41], [0.87, 7.51, 6.79], [7.74, 14.53, 13.73], [9.14, 0.59, 5.71], [1.87, 4.52, 9.59], [13.71, 5.48, 3.9], [12.44, 10.82, 8.27], [5.03, 13.88, 1.24], [7.17, 1.22, 4.54], [5.69, 6.97, 14.44], [1.61, 11.14, 9.47], [9.84, 0.94, 10.5], [8.6, 11.51, 6.74], [10.24, 7.49, 3.02], [5.09, 5.2, 11.22], [11.33, 4.82, 0.27], [12.82, 4.56, 10.69], [11.06, 8.08, 10.35], [13.43, 11.06, 11.98], [2.03, 3.41, 13.03], [1.92, 1.52, 1.12], [8.68, 4.79, 10.43], [9.33, 13.33, 1.9], [8.23, 1.97, 1.99], [10.95, 6.32, 13.07], [1.59, 0.13, 9.62], [6.97, 10.47, 0.36], [11.8, 12.69, 5.35], [6.68, 7.5, 3.83], [12.93, 9.09, 5.14], [1.95, 11.94, 14.45], [13.53, 4.07, 14.49], [0.72, 11.76, 5.96], [4.35, 7.97, 8.73], [12.34, 1.65, 2.83], [3.46, 9.71, 5.3], [4.18, 9.87, 12.46], [3.98, 13.72, 6.6], [4.26, 2.25, 3.75], [6.17, 11.64, 4.27], [2.73, 5.48, 1.85], [4.14, 0.96, 12.3], [4.57, 2.2, 8.25], [0.0, 7.98, 10.04], [10.06, 10.02, 2.91], [14.05, 11.32, 2.22], [9.59, 7.96, 6.92], [14.15, 14.27, 8.74], [11.36, 0.67, 14.11], [13.83, 8.2, 1.41], [6.71, 4.89, 6.91], [5.97, 11.53, 9.2], [12.59, 6.32, 7.21], [2.4, 13.38, 3.88], [5.28, 3.26, 0.15], [10.71, 4.89, 7.62], [7.1, 4.25, 12.07]], "Te": [[9.25, 8.05, 13.82], [9.17, 1.98, 14.07], [11.74, 2.57, 7.03], [9.66, 13.43, 9.13], [5.73, 14.15, 8.49], [6.35, 14.58, 11.6], [7.47, 9.46, 7.75], [8.23, 11.62, 10.6], [8.08, 3.34, 8.4], [12.09, 1.1, 11.71], [14.66, 13.52, 13.73], [14.04, 13.9, 1.69], [1.18, 2.19, 6.0], [11.04, 11.7, 12.58], [14.34, 3.24, 8.09], [7.12, 4.26, 1.68]]}}, "density": {"method": "The volume that VASP's r²SCAN+rVV10 gave after the learned potential's quench.", "known_error": "It was about 4% under the measured density in 32 chalcogenide glasses and films.", "g_per_cm3": 4.87}, "thermal_conductivity": {"method": "Calculated by the harmonic theory of Allen and Feldman, in r²SCAN+rVV10 without spin, by our plane-wave PAW DFT code. That relaxed the cell's atoms again at its volume, to 0.003 eV/Å, and found its force constants by perturbation theory, at 300 eV and Γ. They were interpolated to 4×4×4 wavevectors, with the long-ranged forces of the Born charges. A mode's diffusivity sums its couplings to the others by the heat flux, and we gave that sum's delta function a Gaussian's standard deviation of 0.35 meV, which is four spacings of the lower half of the modes. The modes have Bose–Einstein statistics, and the structure is frozen at every temperature. Anharmonicity, the long free paths of sound waves, any electrons' heat and a film's interfaces are left out.", "known_error": "It usually reads low, and it failed its check on changes. For about 35 chalcogenide glasses and films at room temperature, it gave a median of about 0.75 of the measured value, and 0.6 to 1.15 for eight in ten. Most bulk selenides read about 0.7, as did Ge₂Sb₂Te₅, the best-measured film, while one laboratory's films and two Te-rich glasses mostly read high. It followed the changes among bulk Ge–Ga–Se glasses, but among like tellurides it did worse than assuming none. Other temperatures are unchecked, and many such glasses soften or crystallise below 600 K.", "at_300_k_w_per_m_k": 0.139, "along_x_y_and_z_at_300_k_w_per_m_k": [0.144, 0.15, 0.123], "by_temperature_w_per_m_k": {"100 K": 0.127, "150 K": 0.134, "200 K": 0.137, "250 K": 0.138, "300 K": 0.139, "400 K": 0.14, "500 K": 0.14, "600 K": 0.14}}, "dielectric_response": {"method": "Perturbation theory in r²SCAN+rVV10 by our DFT code, on one shifted k-point, with the ions' part from the harmonic modes at Γ. One soft mode can dominate that part in a cell.", "known_error": "These weren't checked against measurements, and defect levels in a quenched cell's gap can inflate them. In 99 chalcogenide cells the electronic constant was a median 6% above that of a method in VASP, and the static one 9%.", "electronic_dielectric_constant": 8.69, "static_dielectric_constant": 17.5, "mean_born_charges_e": {"Ge": 2.42, "In": 2.95, "Se": -1.22, "Te": 0.63}}, "run_times": ["r²SCAN+rVV10 relaxation, perturbation theory with a field and Allen–Feldman sums in our DFT code (102 atoms): 2,765 s on 16 vCPUs (AMD EPYC)."]}